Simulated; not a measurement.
{"formula": "NaCa2CrCl8", "space_group": "P2/m", "property": "magnetic ground state among collinear orders", "method": {"name": "r²SCAN+U+rVV10 (U = 1 eV on Cr)", "program": "dft", "known_error": "On oxides and halides with a U in our tests, it told rightly whether a magnet has a net moment or is an antiferromagnet in 158 of 184, missed measured ordered moments by 0.3 μB on average, and gave an order to 10 of 11 that really have none. Its competing phases and elements may have used any of our builds. Put on one zero, their energies agreed within 0.13 meV per atom in nine of ten, but about one magnetic run in fifty ended in another state."}, "notes": ["The moments are spins alone, and a site's is that within a sphere whose radius is about 0.4 of its atom's shortest bond.", "In our tests on five chlorides and bromides, the gap in r²SCAN with a U was up to 1.5 eV too narrow."], "caution": "Some of these results are doubtful; see the notes after them.", "structure": {"cell": {"a": 5.935, "b": 8.054, "c": 6.205, "beta": 90.23}, "sites": [["Na", "1a", 0, 0, 0], ["Ca", "2l", 0.5, 0.2514, 0.5], ["Cr", "1b", 0, 0.5, 0], ["Cl", "2m", 0.2629, 0, 0.3406], ["Cl", "2n", 0.2335, 0.5, 0.3176], ["Cl", "4o", 0.2249, 0.2881, 0.8516]], "relaxed_in": "r²SCAN+U+rVV10 (U = 1 eV on Cr)", "starting_structure": "a calculated one from the Alexandria database"}, "values": {"magnetic_order": "antiferromagnetic", "kind_of_order_is_decided_in_this_method": true, "net_moment_μB_per_formula_unit": 0.0, "site_moments_μB": {"Cr": [2.74, -2.74]}, "list_of_orders": [{"order": "the ground state's order (spins opposed in all of the Cr–Cr pairs at 5.93 Å, none at 6.20 Å and none at 8.05 Å)", "energy_meV_per_magnetic_atom": -0.8}, {"order": "spins opposed in all of the Cr–Cr pairs at 5.93 Å, none at 6.20 Å and all at 8.05 Å", "energy_meV_per_magnetic_atom": -0.8}, {"order": "spins opposed in all of the Cr–Cr pairs at 5.93 Å, all at 6.20 Å and all at 8.05 Å", "energy_meV_per_magnetic_atom": -0.7}, {"order": "spins opposed in all of the Cr–Cr pairs at 5.93 Å, all at 6.20 Å and none at 8.05 Å", "energy_meV_per_magnetic_atom": -0.6}, {"order": "parallel spins", "energy_meV_per_magnetic_atom": 0}]}, "ground_state": {"method": "r²SCAN+U+rVV10", "program": "dft", "energy_above_hull_meV_per_atom": 54}, "notes_on_the_results": {"notes": ["By their coarse meshes of k-points, the list's energies can be several meV off.", "The lowest orders that were compared lie within 1 meV per magnetic atom of each other, so in this method the crystal would order only below about 10 K, if at all, unless other pairs of spins couple more strongly.", "Spins are opposed in all of the Cr–Cr pairs at 5.93 Å and in none at 6.20 Å. The spins form alternating (100) layers, 5.9 Å apart.", "This is the lowest state found from nine collinear starts. The list's distances and energies, per Cr, are from rougher runs with fewer k-points, on the structure relaxed from parallel spins. With the full k-points, and relaxed only where that promised a gain, this state lies 0.7 meV per Cr below parallel spins. Relaxing this order promised next to no gain, so its structure is the one to which the parallel start relaxed. The list leaves out further states, from −0.1 up."]}}